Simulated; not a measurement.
{"formula": "Mg4Ga2Sn3", "space_group": "P-1", "property": "band gap", "method": {"name": "HSE06, without phonons or spin–orbit coupling", "program": "dft", "known_error": "In our tests HSE06 closed several narrow gaps, of up to 0.3 eV, and an optical one of 0.75 eV. A zero can also be false where the real crystal has a lower symmetry."}, "notes": ["The remaining notes are on the crystal's structure and ground state.", "The crystal's structure is within 0.1 Å of space group C2/m.", "r²SCAN puts grey tin, the reference for Sn, about 0.1 eV per atom too far below white tin, the metal (against the real difference in Mehl et al., arXiv:2010.07168). So a metal's formation energy can be about 0.1 eV too high for each Sn atom, as our fit to measured intermetallics also finds, with a wide scatter. That changes its energy above the hull only where elemental Sn is a competing phase."], "caution": "The crystal's structure or ground state is in some doubt; see the notes after the results.", "structure": {"cell": {"a": 5.274, "b": 5.288, "c": 9.804, "alpha": 89.6, "beta": 89.75, "gamma": 48.25}, "sites": [["Mg", "2i", 0.0806, 0.0827, 0.6834], ["Mg", "2i", 0.3056, 0.3055, 0.1045], ["Ga", "2i", 0.3919, 0.3921, 0.8055], ["Sn", "1a", 0, 0, 0], ["Sn", "2i", 0.2068, 0.2083, 0.3966]], "relaxed_in": "r²SCAN", "starting_structure": "a calculated one from the Alexandria database"}, "values": {"band_gap_eV": 0.0, "band_gap_with_spin_orbit_eV": null}, "ground_state": {"method": "r²SCAN", "program": "dft", "energy_above_hull_meV_per_atom": 116, "band_gap_eV": 0.0, "band_gap_with_spin_orbit_eV": 0.0, "magnetic_order": "none"}, "notes_on_the_results": {"notes": ["HSE06 with spin–orbit coupling wasn't run, since so plain a metal would have no gap with it either.", "The remaining notes are on the crystal's structure and ground state.", "The crystal's relaxation moved far from the starting structure."]}, "run_times": {"this_property": ["HSE06 single point with band energies (9 atoms, 80 k-points, bands at 11 k-points): 27 s on 16 vCPUs (AMD EPYC)."]}}